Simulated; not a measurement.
{"formula": "Ca3In4Sn", "space_group": "Cmcm", "property": "Bader charges", "method": {"name": "r²SCAN, with Bader's analysis of the density", "program": "our DFT code", "known_error": "In our tests on over 100 crystals, our DFT code's and VASP's mean charges of an element differed by 0.01 e in the median, and by about 0.3 e at most, in perchlorates, where our DFT code's match a calculation with all the electrons."}, "notes": ["A Bader charge is not an oxidation state: in a salt it's usually smaller, and in an alloy it also counts how the atoms share the space.", "Our own script averages the atoms' charges, and gives any maximum of the density on a bond between two like atoms of a non-metal or metalloid to those atoms.", "Electrons between the atoms, as in an electride, count as an atom's unless the density has a maximum there.", "The values leave out spin–orbit coupling."], "structure": {"cell": {"a": 4.961, "b": 11.413, "c": 15.96}, "sites": [["Ca", "4c", 0, 0.1435, 0.25], ["Ca", "8f", 0, 0.4103, 0.1107], ["In", "8f", 0, 0.1155, 0.0366], ["In", "8f", 0, 0.2931, 0.6028], ["Sn", "4c", 0, 0.8558, 0.25]], "relaxed_in": "r²SCAN", "starting_structure": "a calculated one, made by putting other elements into a structure from the Materials Project or the Crystallography Open Database and relaxing it with the learned potential PET-OMat"}, "values": {"mean_charges_e": {"Ca": 1.36, "In": -0.65, "Sn": -1.5}, "mean_basin_volumes_Å3": {"Ca": 16.4, "In": 32.5, "Sn": 46.8}}, "ground_state": {"method": "r²SCAN", "program": "our DFT code", "energy_above_hull_meV_per_atom": 48, "magnetic_order": "none"}, "run_times": {"this_property": ["Our DFT code, r²SCAN single point with Bader charges (16 atoms, 240 k-points): 19 s on 16 vCPUs (AMD EPYC)."]}}